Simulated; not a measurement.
{"formula": "KSn3Br7", "space_group": "C2/m", "property": "effective masses", "method": {"name": "r²SCAN+rVV10 without spin–orbit coupling or phonons, as the bare bands' conductivity masses, averaged over each edge's carriers at 300 K", "program": "The DFT code and BoltzTraP2 26.3.1", "known_error": "In our tests against HSE06 with spin–orbit coupling, r²SCAN's mean masses were 8% off for the electrons of 12 semiconductors and 13% off for the holes of nine, which were mostly too light."}, "notes": ["A carrier's mass is the harmonic mean over directions.", "The distance to the next band is the least at one k-point, among the states within 0.1 eV of the edge.", "Spin–orbit coupling on its heavy atoms can change the masses markedly.", "Coordinates of k are in the reciprocal axes of the conventional cell.", "The remaining notes are on the crystal's structure and ground state.", "The gap of a halide in r²SCAN+rVV10 is typically 25 to 35% too narrow, by our tests."], "structure": {"cell": {"a": 9.406, "b": 10.955, "c": 7.152, "beta": 106.96}, "sites": [["K", "2a", 0, 0, 0], ["Sn", "2b", 0, 0.5, 0], ["Sn", "4h", 0, 0.2719, 0.5], ["Br", "2c", 0, 0, 0.5], ["Br", "4i", 0.3392, 0, 0.2957], ["Br", "8j", 0.1783, 0.2941, 0.2172]], "relaxed_in": "r²SCAN+rVV10", "starting_structure": "a calculated one from the Alexandria database"}, "values": {"electron_mass_mₑ": 0.42, "electron_masses_by_direction_mₑ": {"at 5° from [101]": 0.26, "along b": 0.35, "at 21° from c": 2.4}, "electron_density_of_states_mass_mₑ": 0.89, "effective_density_of_conduction_states_at_300_K_per_cm3": 2.1e+19, "conduction_bottom_at": "near k = (0.02, 0.41, 0.47)", "distance_to_the_next_conduction_band_eV": 0.74, "hole_mass_mₑ": 0.95, "hole_masses_by_direction_mₑ": {"along b": 0.61, "at 9° from [101]": 0.8, "at 7° from [10−1]": 3.8}, "hole_density_of_states_mass_mₑ": 2.0, "effective_density_of_valence_states_at_300_K_per_cm3": 7.1e+19, "valence_top_at": "near k = (0.05, 0.8, −0.03)", "distance_to_the_next_valence_band_eV": 0.22}, "ground_state": {"method": "r²SCAN+rVV10", "program": "dft", "energy_above_hull_meV_per_atom": 68, "magnetic_order": "none"}, "run_times": {"this_property": ["r²SCAN+rVV10 single point with band energies, 6 runs (11 atoms, 36 k-points): from 8 s (bands at 52 k-points) to 35 s (bands at 320 k-points) on 16 vCPUs (Intel Xeon), summing to 2.1 min.", "r²SCAN+rVV10 single point with band energies (11 atoms, 36 k-points, bands at 2 k-points): 10 s on 4 vCPUs (Intel Xeon).", "BoltzTraP2, band interpolation and Boltzmann transport (11 atoms, 3 bands, 799 irreducible k-points): 28 s on 4 vCPUs (AMD EPYC).", "Together these used 37 vCPU-minutes."]}}